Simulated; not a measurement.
{"formula": "C17H12O5", "space_group": "P2_1", "property": "orbital make-up of the electronic states", "method": {"name": "r²SCAN+rVV10, with Löwdin's projections of the states", "program": "our DFT code", "known_error": "In our tests on 61 crystals, our DFT code and VASP agreed within 0.05 eV on a centre and 1 point on a share nine times in ten, but another choice of orbitals often changes a share by 10 to 60% of itself, and typically moves a centre by 0.1 eV, or by 0.3 for an early metal's d and 0.7 for a metal's p."}, "notes": ["Our DFT code projects the states on free atoms' orbitals, made orthogonal by Löwdin's method, and our own script averages over energy, so counts and shares are approximate.", "A shell's centre is the mean energy of the middle 80% of its filled states, over all its element's atoms, and its marks are the means around their 10% and 90% points. Its count includes its share of the bonds, so a formally empty shell has one too.", "What a shell has below the lowest energy that is counted, as in the 2s bands of N, O and F, is left out, so its count can be short.", "Energies are from the valence-band top, and states are counted down to −12 eV. A shell may have gaps between its marks, so its centre is a mean and needn't be a level. Weight in a distant band can pull a mark far out, and the centre too.", "The shares of the highest filled and the lowest empty state are means over any states that are degenerate with them. Those within 0.3 eV can differ, since a flatter band nearby can outweigh that state.", "The rest of the states lies in shells that aren't named, such as most elements' outer s, or in no orbital, as between the atoms.", "The remaining notes are on the crystal's structure and ground state.", "In a crystal of molecules, the gap in r²SCAN+rVV10 was typically 35 to 45% narrower than by G₀W₀ in our tests."], "structure": {"cell": {"a": 5.156, "b": 19.329, "c": 6.603, "beta": 108.4}, "sites": [["C", "2a", 0.0128, 0, 0.4529], ["C", "2a", 0.0717, 0.8701, 0.6754], ["C", "2a", 0.0809, 0.4257, 0.2735], ["C", "2a", 0.108, 0.488, 0.3886], ["C", "2a", 0.1647, 0.9462, 0.4151], ["C", "2a", 0.1301, 0.2144, 0.8229], ["C", "2a", 0.1922, 0.8826, 0.5197], ["C", "2a", 0.1713, 0.1622, 0.9753], ["C", "2a", 0.2067, 0.4211, 0.1039], ["C", "2a", 0.3013, 0.7623, 0.7885], ["C", "2a", 0.2583, 0.21, 0.6669], ["C", "2a", 0.3348, 0.1058, 0.9705], ["C", "2a", 0.3523, 0.482, 0.0764], ["C", "2a", 0.3777, 0.5391, 0.1996], ["C", "2a", 0.4073, 0.8758, 0.2739], ["C", "2a", 0.4234, 0.1536, 0.6612], ["C", "2a", 0.4616, 0.1005, 0.8117], ["H", "2a", 0.0114, 0.5489, 0.6303], ["H", "2a", 0.007, 0.2591, 0.8304], ["H", "2a", 0.0767, 0.1658, 0.1001], ["H", "2a", 0.3032, 0.7264, 0.9157], ["H", "2a", 0.2633, 0.7345, 0.6381], ["H", "2a", 0.2319, 0.2506, 0.5488], ["H", "2a", 0.2926, 0.8518, 0.1225], ["H", "2a", 0.3621, 0.0656, 0.0898], ["H", "2a", 0.3739, 0.3771, 0.7016], ["H", "2a", 0.496, 0.7896, 0.8302], ["H", "2a", 0.4516, 0.48, 0.9552], ["H", "2a", 0.4776, 0.6504, 0.4607], ["O", "2a", 0.0813, 0.8095, 0.7779], ["O", "2a", 0.1942, 0.3697, -0.0113], ["O", "2a", 0.2576, 0.5424, 0.3541], ["O", "2a", 0.3089, 0.9457, 0.2764], ["O", "2a", 0.3525, 0.8397, 0.4453]], "relaxed_in": "r²SCAN+rVV10", "starting_structure": "a measured one from the Crystallography Open Database"}, "values": {"filled_shells": {"C 2p": {"electrons_per_atom": 2.6, "centre_eV": -5.59, "lower_mark_eV": -9.8, "upper_mark_eV": -1.5}, "H 1s": {"electrons_per_atom": 0.7, "centre_eV": -6.09, "lower_mark_eV": -9.7, "upper_mark_eV": -3.3}, "O 2p": {"electrons_per_atom": 4.2, "centre_eV": -4.88, "lower_mark_eV": -8.8, "upper_mark_eV": -0.8}}, "shares_within_0.3_eV_of_the_valence_band_top_percent": {"C 2p": 48, "O 2p": 45, "H 1s": 5, "the rest": 2}, "shares_within_0.3_eV_of_the_conduction_band_bottom_percent": {"C 2p": 80, "O 2p": 17, "H 1s": 1, "the rest": 3}, "shares_of_the_highest_filled_state_percent": {"O 2p": 47, "C 2p": 47, "H 1s": 5, "the rest": 2}, "shares_of_the_lowest_empty_state_percent": {"C 2p": 80, "O 2p": 16, "the rest": 3}}, "ground_state": {"method": "r²SCAN+rVV10", "program": "our DFT code", "energy_above_hull_meV_per_atom": 285, "magnetic_order": "none"}, "notes_on_the_results": {"notes": ["The remaining notes are on the crystal's structure and ground state.", "Its volume ends 8% smaller than in the measured structure from which it began. The calculation leaves out thermal and zero-point expansion."]}, "run_times": {"this_property": ["Our DFT code, r²SCAN+rVV10 single point with density of states (68 atoms, 60 k-points, 324-point k-mesh for the density of states): 3.8 min on 16 vCPUs (AMD EPYC)."]}}